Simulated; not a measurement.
{"molecule": "RhCp(CO)(SMe2)", "what": "How carbonyl(cyclopentadienyl)(dimethyl sulfide)rhodium ionises, takes up an electron and breaks into ions, in the gas", "formula": "C8H11ORhS", "ligands": {"Cp": "cyclopentadienyl", "CO": "carbonyl", "SMe2": "dimethyl sulfide"}, "about": "Each species is calculated as one molecule in vacuum, in its lowest form found. Molecules are chosen to fill series, and some have never been made.", "series": ["The ions of MCp(CO)(SMe2), in the gas", "The ions of RhCp(CO)L (L neutral), in the gas", "Ions by the loss of Cp from MCp(CO)(SMe2), in the gas", "Ions by the loss of Cp from RhCp(CO)L (L neutral), in the gas", "Ions by the loss of CO from MCp(CO)(SMe2), in the gas", "Ions by the loss of CO from RhCp(CO)L (L neutral), in the gas", "Ions by the loss of SMe2 from MCp(CO)(SMe2), in the gas", "Ions by the loss of L from RhCp(CO)L (L neutral), in the gas"], "method": {"program": "PySCF 2.15.1, with density fitting. Our own code converges most of its orbitals, by direct minimisation, moves the atoms, and does some of its sums in a faster order.", "structures": "Relaxed in ωB97X-D3(BJ) and def2-TZVP (def2-SVP on C and H past 12 atoms), with core potentials beyond Kr, and with diffuse s and p functions for an anion. Differences of its forces gave the harmonic vibrations. Hirshfeld's charges and spins rest on spherical, spin-restricted Hartree–Fock atoms in their ground configurations, with fractional fillings.", "search": "A neutral's shapes, conformers and spins were searched with the learned potential OrbMol-v2, and then with DFT. Each ion was relaxed in its likely spins, first in def2-SVP, from the neutral's structure, from forms that the potential proposed and, with up to 8 atoms, from stretched and bent ones. It's the lowest form that any start reached, even if its bonds changed. Other isomers weren't searched for, and may lie lower. DFT then also relaxed RhCp(CO)(SMe2)⁻, Rh(CO)(SMe2)⁻ and RhCp(SMe2)⁻ from the potential's forms with an S–C bond of the dimethyl sulfide broken. No neutral had such a start, so an affinity to one of those forms includes the energy of its change of bonds. Whatever its spin, such a further form is given only if, with the shared terms, it's over 0.05 eV below the first in ωB97M-V, and below it in another functional too.", "energies": "Differences of single points on those structures, with all electrons and scalar relativity (X2C), in x2c-TZVPPall with diffuse s, p and d functions (on H, x2c-TZVPall with a diffuse s). Each electronic state is the lowest found in ωB97X-D3(BJ), and the other methods start from it. Open shells are unrestricted, and so is a singlet where that was found to lower it. The main method is ωB97M-V, whose VV10 term is added after convergence, and B2GP-PLYP is a double hybrid. Each species has the spin that is lowest in ωB97M-V, unless all three other functionals put another lower. PBE0, and r²SCAN more so, tend to spread a hole or an extra electron too widely, which makes such ions too stable. An anion counts only if it holds its electron, in ωB97M-V and at its own structure, since the energy of one that doesn't depends on the basis.", "shared_terms": "Every method's value includes the same spin–orbit shift, from two-component X2C with Boettger's screening, in a split-valence basis, with 30% exact and 70% non-collinear Slater exchange, whose spin part is scaled where a transition metal's spin would otherwise change. In tests that scaling itself lowered a state by up to 0.14 eV (2% of an ionisation energy), and which states had it isn't recorded. The shift can also miss much of a degenerate level's lowering, which matters most in small radicals of heavy metals. Adiabatic values and thresholds are for 0 K, with the same unscaled zero-point energies. Vertical ones have none. An affinity is positive where the anion lies below the neutral.", "neutrals_whose_search_was_refined_in_PBE0-D3(BJ)_in_dft": ["RhCp(CO)(SMe2)", "Cp", "RhCp(SMe2)", "CO", "RhCp(CO)", "Me2S"]}, "checks_against_measurements": ["On 24 measured vertical ionisation energies of transition metals' compounds (d⁰ and d¹⁰ halides and oxides, metallocenes and two carbonyls), ωB97M-V is off by a mean of 0.22 eV (2.3%), which passes the limit of 5% that was set beforehand, as do its trends. It had no case like this one, so this counts as unchecked.", "On 23 measured adiabatic ionisation energies of transition metals' compounds (small oxides, carbonyls, Cp compounds and three monofluorides), ωB97M-V is off by a mean of 0.22 eV (2.9%), which passes the limit of 5% that was set beforehand, as do its trends. It had no case like this one, so this counts as unchecked.", "On 36 measured adiabatic electron affinities of transition metals' compounds (mostly oxides and carbonyls, with only two halides), ωB97M-V is off by a mean of 0.20 eV (9.8%), which passes the limit of 12% that was set beforehand, as do its trends. It had no case like this one, so this counts as unchecked.", "On 14 measured vertical detachment energies (two thirds of them of metal halides' closed-shell anions), ωB97M-V is off by a mean of 0.13 eV (2.7%), but that is too few to judge. It gave no value for 1 more. Its mean signed error is -2.0%, and its largest is 0.22 eV. Its differences between related molecules are 17% off, and 5 of the 5 that are clearly not zero have the right sign. The other methods' mean errors are PBE0-D3(BJ) 11.1% on 14, r²SCAN-D4 15.0% on 14, B2GP-PLYP-D3(BJ) 5.4% on 14, CCSD(T) 1.2% on 14.", "On 16 measured thresholds of dissociative ionisation (of halomethanes, three hydrides and three carbonyls), ωB97M-V is off by a mean of 0.25 eV (2.1%), which passes the limit of 3% that was set beforehand, as do its trends. It had no case like this one, so this counts as unchecked.", "Vertical affinities and the other thresholds have no check of their own."], "check_of_the_search": "120 of these molecules, of up to 25 atoms, were drawn at random and calculated again from other starts, with twice the search. Of 63 main-group ones, 59 kept their ionisation energies and adiabatic affinity within 0.05 eV (about 0.5% of an ionisation energy), and in 1 a value changed by over 0.2 eV or only one search found the ion. Of 57 with a transition metal, 54 kept their ionisation energies and adiabatic affinity within 0.05 eV (about 0.5% of an ionisation energy), and in none a value changed by over 0.2 eV or only one search found the ion.", "check_in_a_second_code": "Psi4 1.11 repeated ωB97M-V's single points for 56 small molecules drawn at random, from its own first guess and with no search for the electronic state. Of 99 adiabatic ionisation energies and affinities, 88 agree within 0.02 eV (about 0.2% of an ionisation energy, or 1% of an affinity), and 9 differ by over 0.1 eV. In 8 of those Psi4's total energies are the higher, as they would be if it stopped in a higher state. The median difference is 0.3 meV. ", "doubts": ["Some of these results are doubtful; see the notes after them."], "ionisation": {"vertical_ionisation_energy": {"eV": {"ωB97M-V": 6.64, "PBE0-D3(BJ)": 6.57, "r²SCAN-D4": 6.56, "B2GP-PLYP-D3(BJ)": 6.72}, "agreement": "They agree on its sign, and span 0.16 eV (2% of ωB97M-V's).", "of_which_eV": {"spin–orbit": -0.01}}, "adiabatic_ionisation_energy": {"eV": {"ωB97M-V": 6.31, "PBE0-D3(BJ)": 6.32, "r²SCAN-D4": 6.38, "B2GP-PLYP-D3(BJ)": 6.52}, "agreement": "They agree on its sign, and span 0.21 eV (3% of ωB97M-V's).", "of_which_eV": {"zero-point": 0.01, "spin–orbit": -0.01}}, "the_ion's_relaxation_from_the_neutral's_structure_in_ωB97M-V_eV": -0.35, "the_orbital_that_is_emptied_in_ωB97M-V": {"percent_on": {"C 2p": 50, "Rh 4d": 40, "O 2p": 5}, "rms_radius_Å": 2.0, "without_that_electron_it_is_a": "doublet"}}, "attachment": {"adiabatic_electron_affinity": {"the_ion_is": "rearranged", "eV": {"ωB97M-V": 0.85, "PBE0-D3(BJ)": 0.87, "r²SCAN-D4": 0.92, "B2GP-PLYP-D3(BJ)": 0.43}, "agreement": "They agree on its sign, and span 0.49 eV (58% of ωB97M-V's).", "of_which_eV": {"zero-point": 0.09, "spin–orbit": 0.01}}, "anion's_vertical_detachment_energy": {"the_ion_is": "rearranged", "eV": {"ωB97M-V": 2.25, "PBE0-D3(BJ)": 2.09, "r²SCAN-D4": 1.95, "B2GP-PLYP-D3(BJ)": 1.87}, "agreement": "They agree on its sign, and span 0.38 eV (17% of ωB97M-V's).", "of_which_eV": {"spin–orbit": -0.01}}, "the_extra_electron's_orbital_in_the_relaxed_anion_in_ωB97M-V": {"percent_on": {"Rh 4d": 51, "C 2p": 31, "S 3p": 15}, "rms_radius_Å": 2.0, "without_that_electron_it_is_a": "singlet"}, "notes": ["At the neutral's structure, RhCp(CO)(SMe2)⁻ isn't bound in these calculations, so no vertical affinity is given.", "RhCp(CO)(SMe2)⁻ has 1 stretched or broken C–S bond (3.28 Å) and 1 new C–C contact at a bonding distance (1.53 Å).", "A spectrum is unlikely to show the adiabatic value, since that form is so unlike the neutral, and a barrier may lie between them.", "In ωB97M-V a doublet form of RhCp(CO)(SMe2)⁻ with its dimethyl sulfide whole lies 0.84 eV higher at 0 K, and gives an affinity of 0.01 eV.", "With its dipole of 2.8 D in ωB97M-V, the neutral may hold an electron very weakly at its own structure, farther out than these bases reach."]}, "breaking": {"a_threshold_is": "The least energy that an electron has to bring, for two parts at rest in their lowest forms. An ion can appear later than that, since no barrier or rate of breaking is calculated, and attachment happens only at the molecule's resonances, which aren't calculated either. A negative threshold means that the step gives out energy. To break a bond into neutrals or an ion pair, an electron usually has to excite the molecule first, which can take several eV more than the energy given. Only the breaks that are listed were calculated, and another, such as one within a ligand or the loss of H2 or HX, may need less.", "breaks": [{"parts": [{"species": "Rh(CO)(SMe2)", "name": "carbonyl(dimethyl sulfide)rhodium", "spins": {"Rh(CO)(SMe2)": "doublet", "Rh(CO)(SMe2)⁺": "singlet", "Rh(CO)(SMe2)⁻": "singlet"}, "in_ωB97M-V_eV": {"adiabatic ionisation energy": 6.79, "adiabatic electron affinity, to Rh(CO)(SMe2)⁻ (rearranged)": 2.21}, "notes": ["Rh(CO)(SMe2)⁻ has 1 stretched or broken C–S bond (3.43 Å) and 1 new Rh–C contact at a bonding distance (2.02 Å).", "In ωB97M-V a singlet form of Rh(CO)(SMe2)⁻ with its dimethyl sulfide whole lies 1.59 eV higher at 0 K, and gives an affinity of 0.62 eV."]}, {"species": "Cp", "name": "cyclopentadienyl radical", "spins": {"Cp": "doublet", "Cp⁺": "triplet", "Cp⁻": "singlet"}, "in_ωB97M-V_eV": {"adiabatic ionisation energy": 8.32, "adiabatic electron affinity": 1.78}}], "thresholds": [{"bond dissociation energy at 0 K": "RhCp(CO)(SMe2) → Rh(CO)(SMe2) + Cp", "eV": {"ωB97M-V": 3.24, "PBE0-D3(BJ)": 3.32, "r²SCAN-D4": 3.44, "B2GP-PLYP-D3(BJ)": 3.65}, "agreement": "They agree on its sign, and span 0.41 eV (13% of ωB97M-V's).", "of_which_eV": {"zero-point": -0.2, "spin–orbit": -0.07}}, {"dissociative ionisation": "e⁻ + RhCp(CO)(SMe2) → Rh(CO)(SMe2)⁺ + Cp + 2 e⁻", "eV": {"ωB97M-V": 10.03, "PBE0-D3(BJ)": 10.01, "r²SCAN-D4": 10.09, "B2GP-PLYP-D3(BJ)": 10.52}, "agreement": "They agree on its sign, and span 0.51 eV (5% of ωB97M-V's).", "of_which_eV": {"zero-point": -0.17, "spin–orbit": 0.0}, "dissociation_energy_of_RhCp(CO)(SMe2)⁺_into_these_in_ωB97M-V_eV": 3.72}, {"dissociative ionisation": "e⁻ + RhCp(CO)(SMe2) → Rh(CO)(SMe2) + Cp⁺ + 2 e⁻", "eV": {"ωB97M-V": 11.56, "PBE0-D3(BJ)": 11.56, "r²SCAN-D4": 11.64, "B2GP-PLYP-D3(BJ)": 11.83}, "agreement": "They agree on its sign, and span 0.27 eV (2% of ωB97M-V's).", "of_which_eV": {"zero-point": -0.12, "spin–orbit": -0.07}, "dissociation_energy_of_RhCp(CO)(SMe2)⁺_into_these_in_ωB97M-V_eV": 5.25}, {"dissociative attachment": "e⁻ + RhCp(CO)(SMe2) → Rh(CO)(SMe2)⁻ (rearranged) + Cp", "eV": {"ωB97M-V": 1.03, "PBE0-D3(BJ)": 1.01, "r²SCAN-D4": 0.81, "B2GP-PLYP-D3(BJ)": 1.08}, "agreement": "They agree on its sign, and span 0.27 eV (26% of ωB97M-V's).", "of_which_eV": {"zero-point": -0.29, "spin–orbit": 0.0}, "dissociation_energy_of_RhCp(CO)(SMe2)⁻_into_these_in_ωB97M-V_eV": 1.88}, {"dissociative attachment": "e⁻ + RhCp(CO)(SMe2) → Rh(CO)(SMe2) + Cp⁻", "eV": {"ωB97M-V": 1.46, "PBE0-D3(BJ)": 1.59, "r²SCAN-D4": 1.75, "B2GP-PLYP-D3(BJ)": 1.81}, "agreement": "They agree on its sign, and span 0.35 eV (24% of ωB97M-V's).", "of_which_eV": {"zero-point": -0.2, "spin–orbit": -0.07}, "dissociation_energy_of_RhCp(CO)(SMe2)⁻_into_these_in_ωB97M-V_eV": 2.31}, {"ion pair": "e⁻ + RhCp(CO)(SMe2) → Rh(CO)(SMe2)⁺ + Cp⁻ + e⁻", "eV": {"ωB97M-V": 8.24, "PBE0-D3(BJ)": 8.28, "r²SCAN-D4": 8.4, "B2GP-PLYP-D3(BJ)": 8.68}, "agreement": "They agree on its sign, and span 0.44 eV (5% of ωB97M-V's).", "of_which_eV": {"zero-point": -0.17, "spin–orbit": 0.0}}]}, {"parts": [{"species": "RhCp(SMe2)", "name": "(cyclopentadienyl)(dimethyl sulfide)rhodium", "spins": {"RhCp(SMe2)": "triplet", "RhCp(SMe2)⁺": "doublet", "RhCp(SMe2)⁻": "doublet"}, "in_ωB97M-V_eV": {"adiabatic ionisation energy": 5.78, "adiabatic electron affinity, to RhCp(SMe2)⁻ (rearranged)": 2.24}, "notes": ["RhCp(SMe2)⁻ has 1 stretched or broken C–S bond (2.99 Å) and 1 new Rh–C contact at a bonding distance (2.07 Å).", "In ωB97M-V a doublet form of RhCp(SMe2)⁻ with its dimethyl sulfide whole lies 1.63 eV higher at 0 K, and gives an affinity of 0.61 eV."]}, {"species": "CO", "name": "carbon monoxide", "spins": {"CO": "singlet", "CO⁺": "doublet"}, "in_ωB97M-V_eV": {"adiabatic ionisation energy": 14.21}, "notes": ["No form of CO⁻ was found that holds its electron and lies less than 1 eV above CO, in ωB97X-D3(BJ) and without zero-point energy."]}], "thresholds": [{"bond dissociation energy at 0 K": "RhCp(CO)(SMe2) → RhCp(SMe2) + CO", "eV": {"ωB97M-V": 2.14, "PBE0-D3(BJ)": 2.46, "r²SCAN-D4": 2.68, "B2GP-PLYP-D3(BJ)": 2.82}, "agreement": "They agree on its sign, and span 0.68 eV (32% of ωB97M-V's).", "of_which_eV": {"zero-point": -0.13, "spin–orbit": -0.01}}, {"dissociative ionisation": "e⁻ + RhCp(CO)(SMe2) → RhCp(SMe2)⁺ + CO + 2 e⁻", "eV": {"ωB97M-V": 7.92, "PBE0-D3(BJ)": 8.2, "r²SCAN-D4": 8.46, "B2GP-PLYP-D3(BJ)": 8.46}, "agreement": "They agree on its sign, and span 0.54 eV (7% of ωB97M-V's).", "of_which_eV": {"zero-point": -0.1, "spin–orbit": -0.01}, "dissociation_energy_of_RhCp(CO)(SMe2)⁺_into_these_in_ωB97M-V_eV": 1.61}, {"dissociative ionisation": "e⁻ + RhCp(CO)(SMe2) → RhCp(SMe2) + CO⁺ + 2 e⁻", "eV": {"ωB97M-V": 16.35, "PBE0-D3(BJ)": 16.43, "r²SCAN-D4": 16.51, "B2GP-PLYP-D3(BJ)": 16.84}, "agreement": "They agree on its sign, and span 0.49 eV (3% of ωB97M-V's).", "of_which_eV": {"zero-point": -0.12, "spin–orbit": -0.01}, "dissociation_energy_of_RhCp(CO)(SMe2)⁺_into_these_in_ωB97M-V_eV": 10.05}, {"dissociative attachment": "e⁻ + RhCp(CO)(SMe2) → RhCp(SMe2)⁻ (rearranged) + CO", "eV": {"ωB97M-V": -0.1, "PBE0-D3(BJ)": 0.3, "r²SCAN-D4": 0.32, "B2GP-PLYP-D3(BJ)": 0.45}, "agreement": "They disagree on its sign, and span 0.55 eV (550% of ωB97M-V's).", "of_which_eV": {"zero-point": -0.25, "spin–orbit": -0.01}, "dissociation_energy_of_RhCp(CO)(SMe2)⁻_into_these_in_ωB97M-V_eV": 0.75}, {"ion pair": "e⁻ + RhCp(CO)(SMe2) → RhCp(SMe2)⁻ (rearranged) + CO⁺ + e⁻", "eV": {"ωB97M-V": 14.12, "PBE0-D3(BJ)": 14.27, "r²SCAN-D4": 14.16, "B2GP-PLYP-D3(BJ)": 14.48}, "agreement": "They agree on its sign, and span 0.36 eV (3% of ωB97M-V's).", "of_which_eV": {"zero-point": -0.24, "spin–orbit": -0.01}}]}, {"parts": [{"species": "RhCp(CO)", "name": "carbonyl(cyclopentadienyl)rhodium", "spins": {"RhCp(CO)": "singlet", "RhCp(CO)⁺": "doublet", "RhCp(CO)⁻": "doublet"}, "in_ωB97M-V_eV": {"adiabatic ionisation energy": 6.74, "adiabatic electron affinity": 1.44}}, {"species": "Me2S", "name": "dimethyl sulfide", "spins": {"Me2S": "singlet", "Me2S⁺": "doublet"}, "in_ωB97M-V_eV": {"adiabatic ionisation energy": 8.57}, "notes": ["No form of Me2S⁻ was found that holds its electron and lies less than 1 eV above Me2S, in ωB97X-D3(BJ) and without zero-point energy."]}], "thresholds": [{"bond dissociation energy at 0 K": "RhCp(CO)(SMe2) → RhCp(CO) + Me2S", "eV": {"ωB97M-V": 1.66, "PBE0-D3(BJ)": 1.81, "r²SCAN-D4": 1.91, "B2GP-PLYP-D3(BJ)": 1.98}, "agreement": "They agree on its sign, and span 0.32 eV (19% of ωB97M-V's).", "of_which_eV": {"zero-point": -0.1, "spin–orbit": -0.01}}, {"dissociative ionisation": "e⁻ + RhCp(CO)(SMe2) → RhCp(CO)⁺ + Me2S + 2 e⁻", "eV": {"ωB97M-V": 8.4, "PBE0-D3(BJ)": 8.57, "r²SCAN-D4": 8.72, "B2GP-PLYP-D3(BJ)": 8.87}, "agreement": "They agree on its sign, and span 0.47 eV (6% of ωB97M-V's).", "of_which_eV": {"zero-point": -0.06, "spin–orbit": -0.01}, "dissociation_energy_of_RhCp(CO)(SMe2)⁺_into_these_in_ωB97M-V_eV": 2.1}, {"dissociative ionisation": "e⁻ + RhCp(CO)(SMe2) → RhCp(CO) + Me2S⁺ + 2 e⁻", "eV": {"ωB97M-V": 10.23, "PBE0-D3(BJ)": 10.25, "r²SCAN-D4": 10.29, "B2GP-PLYP-D3(BJ)": 10.5}, "agreement": "They agree on its sign, and span 0.27 eV (3% of ωB97M-V's).", "of_which_eV": {"zero-point": -0.14, "spin–orbit": -0.01}, "dissociation_energy_of_RhCp(CO)(SMe2)⁺_into_these_in_ωB97M-V_eV": 3.92}, {"dissociative attachment": "e⁻ + RhCp(CO)(SMe2) → RhCp(CO)⁻ + Me2S", "eV": {"ωB97M-V": 0.22, "PBE0-D3(BJ)": 0.3, "r²SCAN-D4": 0.26, "B2GP-PLYP-D3(BJ)": 0.34}, "agreement": "They agree on its sign, and span 0.12 eV (55% of ωB97M-V's).", "of_which_eV": {"zero-point": -0.15, "spin–orbit": -0.01}, "dissociation_energy_of_RhCp(CO)(SMe2)⁻_into_these_in_ωB97M-V_eV": 1.07}, {"ion pair": "e⁻ + RhCp(CO)(SMe2) → RhCp(CO)⁻ + Me2S⁺ + e⁻", "eV": {"ωB97M-V": 8.78, "PBE0-D3(BJ)": 8.74, "r²SCAN-D4": 8.64, "B2GP-PLYP-D3(BJ)": 8.86}, "agreement": "They agree on its sign, and span 0.22 eV (3% of ωB97M-V's).", "of_which_eV": {"zero-point": -0.19, "spin–orbit": -0.01}}]}], "notes": ["In ωB97M-V the lowest dissociative ionisation here is e⁻ + RhCp(CO)(SMe2) → RhCp(SMe2)⁺ + CO + 2 e⁻, at 7.92 eV. It's the lowest in the other methods too.", "In ωB97M-V the lowest dissociative attachment here is e⁻ + RhCp(CO)(SMe2) → RhCp(SMe2)⁻ (rearranged) + CO, at -0.10 eV. Another is lower in r²SCAN-D4 and B2GP-PLYP-D3(BJ).", "Of the thresholds given, the lowest whose ion keeps its own bonds is e⁻ + RhCp(CO)(SMe2) → RhCp(CO)⁻ + Me2S, at 0.22 eV."]}, "structures": [{"species": "RhCp(CO)(SMe2)", "spin": "singlet", "in_ωB97X-D3(BJ)": {"parts": [{"part": "Rh", "count": 1, "Hirshfeld_charge_e": 0.14}, {"part": "Cp", "count": 1, "distances_Å": {"Rh–C": [2.192, 2.288, 2.288, 2.292, 2.293]}, "Hirshfeld_charge_e": -0.16}, {"part": "CO", "count": 1, "distances_Å": {"Rh–C": 1.826}, "Hirshfeld_charge_e": -0.16}, {"part": "SMe2", "count": 1, "distances_Å": {"Rh–S": 2.273}, "Hirshfeld_charge_e": 0.19}], "angles_degrees": {"C–Rh–Cp": [139], "C–Rh–S": [92], "Cp–Rh–S": [129]}, "zero_point_energy_eV": 4.675, "atoms_Å": "Rh 0.000 0.000 0.000; C 0.225 1.668 1.557; C -1.153 1.399 1.232; C -1.500 0.094 1.732; C -0.311 -0.490 2.213; C 0.755 0.483 2.105; H 0.762 2.595 1.366; H -1.852 2.119 0.806; H -2.485 -0.367 1.696; H -0.209 -1.492 2.630; H 1.785 0.327 2.427; C -0.479 0.343 -1.728; O -0.747 0.519 -2.838; C 2.576 -1.022 -1.876; S 1.427 -1.647 -0.646; C 0.562 -2.851 -1.661; H 2.032 -0.594 -2.730; H 3.242 -1.831 -2.211; H 3.165 -0.233 -1.392; H 1.263 -3.627 -2.000; H -0.215 -3.302 -1.030; H 0.087 -2.360 -2.521"}}, {"species": "RhCp(CO)(SMe2)⁺", "spin": "doublet", "⟨S²⟩_in_ωB97M-V": 0.76, "spins_relaxed": ["doublet", "quartet"], "starts_relaxed": {"by the learned potential": 32, "by DFT": 4}, "in_ωB97X-D3(BJ)": {"parts": [{"part": "Rh", "count": 1, "Hirshfeld_charge_e": 0.32, "Hirshfeld_spin": 0.6}, {"part": "Cp", "count": 1, "distances_Å": {"Rh–C": [2.191, 2.195, 2.213, 2.238, 2.248]}, "Hirshfeld_charge_e": 0.24, "Hirshfeld_spin": 0.29}, {"part": "CO", "count": 1, "distances_Å": {"Rh–C": 1.927}, "Hirshfeld_charge_e": 0.07, "Hirshfeld_spin": 0.05}, {"part": "SMe2", "count": 1, "distances_Å": {"Rh–S": 2.327}, "Hirshfeld_charge_e": 0.38, "Hirshfeld_spin": 0.06}], "angles_degrees": {"C–Rh–Cp": [129], "C–Rh–S": [96], "Cp–Rh–S": [133]}, "zero_point_energy_eV": 4.69, "atoms_Å": "Rh 0.000 0.000 0.000; C 0.511 2.016 0.856; C -0.849 1.688 1.108; C -0.884 0.521 1.961; C 0.451 0.108 2.189; C 1.313 0.994 1.451; H 0.872 2.845 0.247; H -1.717 2.258 0.774; H -1.781 0.050 2.361; H 0.764 -0.748 2.786; H 2.403 0.957 1.433; C -1.550 -0.540 -1.010; O -2.497 -0.836 -1.552; C 0.622 -2.910 -1.659; S 1.486 -1.470 -1.024; C 2.498 -2.226 0.250; H 0.028 -3.392 -0.872; H 1.365 -3.610 -2.065; H -0.031 -2.572 -2.476; H 3.178 -2.945 -0.227; H 3.092 -1.431 0.720; H 1.873 -2.728 1.000"}}, {"species": "RhCp(CO)(SMe2)⁻", "spin": "doublet", "⟨S²⟩_in_ωB97M-V": 0.76, "starts_relaxed": {"by the learned potential": 28, "by DFT": 4}, "in_ωB97X-D3(BJ)": {"parts": [{"part": "Rh", "count": 1, "Hirshfeld_charge_e": 0.26, "Hirshfeld_spin": 0.72}, {"part": "Cp", "count": 1, "distances_Å": {"Rh–C": [2.233, 2.268, 2.326, 2.361, 2.381]}, "Hirshfeld_charge_e": -0.44, "Hirshfeld_spin": 0.18}, {"part": "CO", "count": 1, "distances_Å": {"Rh–C": 1.982}, "Hirshfeld_charge_e": -0.36, "Hirshfeld_spin": -0.01}, {"part": "SMe2", "count": 1, "distances_Å": {"Rh–S": 2.287}, "Hirshfeld_charge_e": -0.45, "Hirshfeld_spin": 0.11}], "angles_degrees": {"C–Rh–Cp": [127], "C–Rh–S": [91], "Cp–Rh–S": [142]}, "zero_point_energy_eV": 4.586, "atoms_Å": "Rh 0.000 0.000 0.000; C -1.261 0.486 -1.821; C -0.321 -0.546 -2.141; C -0.684 -1.719 -1.411; C -1.824 -1.401 -0.616; C -2.189 -0.050 -0.883; H -1.250 1.502 -2.215; H 0.508 -0.453 -2.843; H -0.164 -2.677 -1.436; H -2.324 -2.073 0.083; H -3.006 0.496 -0.411; C 1.670 1.027 -0.289; O 1.753 1.956 -1.087; C 2.940 0.592 0.445; S 0.244 0.179 2.267; C -1.239 -0.635 2.922; H 2.804 0.755 1.526; H 3.816 1.155 0.079; H 3.091 -0.491 0.311; H -1.236 -0.581 4.024; H -2.154 -0.146 2.554; H -1.274 -1.695 2.627"}}], "notes_on_the_results": {"doubts": ["ωB97M-V lies 0.39 eV outside the other functionals' range for e⁻ + RhCp(CO)(SMe2) → RhCp(SMe2)⁻ (rearranged) + CO (and over 0.3 eV for 1 more threshold), so the main value is unsure. In smaller compounds of transition metals where it did so, CCSD(T) usually lay towards the others.", "The triplet of Rh(CO)(SMe2)⁺ lies too close to its singlet to be sure of its spin.", "The methods disagree on the spin of RhCp(SMe2): the singlet is lower in B2GP-PLYP-D3(BJ), by up to 0.13 eV. The relaxed RhCp(SMe2) is taken as the triplet in every method.", "The methods disagree on the spin of RhCp(CO): the triplet is lower in r²SCAN-D4, by up to 0.03 eV. The relaxed RhCp(CO) is taken as the singlet in every method."]}, "run_times": ["ωB97X-D3(BJ) relaxations of a neutral species, with its vibrations, and its single points in four functionals and with spin–orbit coupling, and its ions at that structure, its Hartree–Fock orbitals and its dipole in small fields, in PySCF (22 atoms): 1,132 s on 16 vCPUs (Intel Xeon).", "search over the ions' shapes, conformers and spins, with the learned potential OrbMol-v2, 6 runs (9 to 22 atoms): 28 to 174 s each on 4 vCPUs (AMD EPYC).", "ωB97X-D3(BJ) relaxations of a cation, with its vibrations, and its single points in four functionals and with spin–orbit coupling, in PySCF (22 atoms): 2,070 s on 16 vCPUs (AMD EPYC).", "ωB97X-D3(BJ) relaxations of an anion, with its vibrations, and its single points in four functionals and with spin–orbit coupling, in PySCF (22 atoms): 3,294 s on 16 vCPUs (AMD EPYC).", "ωB97X-D3(BJ) relaxations of an anion, with its vibrations, and its single points in four functionals and with spin–orbit coupling, in PySCF, 5 runs (12 to 22 atoms): 1,484 to 4,271 s each on 8 vCPUs (AMD EPYC, Intel Xeon).", "search over shapes, conformers and spins, with the learned potential OrbMol-v2 (12 atoms): 32 s on 4 vCPUs (AMD EPYC).", "ωB97X-D3(BJ) relaxations of a neutral species, with its vibrations, and its single points in four functionals and with spin–orbit coupling, and its ions at that structure, its Hartree–Fock orbitals and its dipole in small fields, in PySCF, 3 runs (12 to 20 atoms): 1,160 to 2,387 s each on 8 vCPUs (AMD EPYC).", "ωB97X-D3(BJ) relaxations of a cation, with its vibrations, and its single points in four functionals and with spin–orbit coupling, in PySCF, 3 runs (12 to 20 atoms): 653 to 1,951 s each on 8 vCPUs (AMD EPYC).", "ωB97X-D3(BJ) relaxations of an anion, with its vibrations, and its single points in four functionals and with spin–orbit coupling, in PySCF, 2 runs (10 to 12 atoms): 441 to 2,008 s each on 4 vCPUs (AMD EPYC, Intel Xeon).", "ωB97X-D3(BJ) relaxations of a neutral species, with its vibrations, and its single points in four functionals and with spin–orbit coupling, and its ions at that structure, its Hartree–Fock orbitals and its dipole in small fields, in PySCF, 3 runs (2 to 10 atoms): 21 to 519 s each on 4 vCPUs (AMD EPYC).", "ωB97X-D3(BJ) relaxations of a cation, with its vibrations, and its single points in four functionals and with spin–orbit coupling, in PySCF, 3 runs (2 to 10 atoms): 26 to 537 s each on 4 vCPUs (AMD EPYC).", "ωB97X-D3(BJ) relaxations of an anion, in PySCF, 2 runs (2 to 9 atoms): 14 to 109 s each on 4 vCPUs (AMD EPYC)."]}